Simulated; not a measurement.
{"series": "Al0.75Sc0.25N with n B on cation sites, in a cell of 48 formula units, as a film at 0% strain", "what_changes": "the number n", "about": "These values are gathered from the members' own records, and the series may have further members that aren't given here. A pair of members is compared in the methods that have both. The methods disagree on it if two put it in opposite orders, each by more than any stated margin, and it's otherwise too close to tell if one is within that margin. Signs are counted likewise. A percentage is null where the mean size is within the margin. Agreement between methods doesn't show that they're right.", "quantities": [{"quantity": "the wurtzite phase's gap, in eV", "methods_and_checks": ["DFT, from structures that the learned potential PET-MAD proposed. Each semilocal functional has its own relaxations, and any other method is a single point on those of r²SCAN+rVV10. A film is a bulk cell, strained from its own composition's stress-free wurtzite phase. The gap counts a defect's level. The nearest checks against measurements follow. The HSE06 gap, against AlScN, AlBN, AlYN and ZnMgO films: 12% off on 13 values (mark 10%); the changes are 39% off; 7 of 8 go the right way. This missed our marks."], "members": [{"member": "n = 0 (Al36Sc12N48)", "r²SCAN+rVV10": 3.93, "r²SCAN": 3.97, "PBEsol": 3.43, "LDA": 3.4, "HSE06": 4.81}, {"member": "n = 4 (Al32Sc12B4N48)", "r²SCAN+rVV10": 2.55, "r²SCAN": 2.57, "PBEsol": 2.18, "LDA": 2.15, "HSE06": 3.38}], "agreement": {"margin": 0.03, "all methods": {"on_each_member's_sign": {"agree": 2, "disagree": 0}, "on_each_pair's_order": {"agree": 1, "disagree": 0}}, "r²SCAN against r²SCAN+rVV10": {"on_each_member's_sign": {"agree": 2, "disagree": 0}, "on_each_pair's_order": {"agree": 1, "disagree": 0}, "mean_difference": 0.03, "mean_absolute_difference_as_percent_of_the_mean_size": 0.9, "mean_absolute_difference_in_changes_between_members_as_percent_of_their_mean_size": 1.4}, "PBEsol against r²SCAN+rVV10": {"on_each_member's_sign": {"agree": 2, "disagree": 0}, "on_each_pair's_order": {"agree": 1, "disagree": 0}, "mean_difference": -0.435, "mean_absolute_difference_as_percent_of_the_mean_size": 13.4, "mean_absolute_difference_in_changes_between_members_as_percent_of_their_mean_size": 9.4}, "LDA against r²SCAN+rVV10": {"on_each_member's_sign": {"agree": 2, "disagree": 0}, "on_each_pair's_order": {"agree": 1, "disagree": 0}, "mean_difference": -0.465, "mean_absolute_difference_as_percent_of_the_mean_size": 14.4, "mean_absolute_difference_in_changes_between_members_as_percent_of_their_mean_size": 9.4}, "HSE06 against r²SCAN+rVV10": {"on_each_member's_sign": {"agree": 2, "disagree": 0}, "on_each_pair's_order": {"agree": 1, "disagree": 0}, "mean_difference": 0.855, "mean_absolute_difference_as_percent_of_the_mean_size": 26.4, "mean_absolute_difference_in_changes_between_members_as_percent_of_their_mean_size": 3.6}}}, {"quantity": "the barrier to uniform reversal by the layered hexagonal structure, in meV per formula unit", "methods_and_checks": ["DFT, from structures that the learned potential PET-MAD proposed. Each semilocal functional has its own relaxations, and any other method is a single point on those of r²SCAN+rVV10. A film is a bulk cell, strained from its own composition's stress-free wurtzite phase. A barrier is its top over the starting state, so it leaves out the larger climb from any lower structure on the way. Barriers have no measured values. The nearest checks against measurements follow, for r²SCAN+rVV10. The steepest slope of a uniform reversal's energy against its polarisation, in stress-free cells, against alloy films' coercive fields: 4.0 times as large on 9 values (mark 50%). This missed our marks. In clamped AlScN it's 6 times. Films switch by nuclei and moving walls. That slope's relative changes, against those of coercive fields: the changes are 39% off; 12 of 14 go the right way. This met our marks."], "members": [{"member": "n = 0 (Al36Sc12N48)", "r²SCAN+rVV10": 282.2, "r²SCAN": 291.5, "PBEsol": 240.2, "LDA": 236.5, "HSE06": 280.0}, {"member": "n = 4 (Al32Sc12B4N48)", "note": "Its own record lists a doubt. In r²SCAN the band by the layered hexagonal structure settled on another way than in r²SCAN+rVV10, so its top (214.7 meV per formula unit) isn't counted as this route's barrier.", "r²SCAN+rVV10": 206.0, "PBEsol": 172.6, "LDA": 168.7, "HSE06": 206.4}], "agreement": {"margin": 2.0, "all methods": {"on_each_member's_sign": {"agree": 2, "disagree": 0}, "on_each_pair's_order": {"agree": 1, "disagree": 0}}, "PBEsol against r²SCAN+rVV10": {"on_each_member's_sign": {"agree": 2, "disagree": 0}, "on_each_pair's_order": {"agree": 1, "disagree": 0}, "mean_difference": -37.7, "mean_absolute_difference_as_percent_of_the_mean_size": 15.4, "mean_absolute_difference_in_changes_between_members_as_percent_of_their_mean_size": 11.3}, "LDA against r²SCAN+rVV10": {"on_each_member's_sign": {"agree": 2, "disagree": 0}, "on_each_pair's_order": {"agree": 1, "disagree": 0}, "mean_difference": -41.5, "mean_absolute_difference_as_percent_of_the_mean_size": 17.0, "mean_absolute_difference_in_changes_between_members_as_percent_of_their_mean_size": 11.0}, "HSE06 against r²SCAN+rVV10": {"on_each_member's_sign": {"agree": 2, "disagree": 0}, "on_each_pair's_order": {"agree": 1, "disagree": 0}, "mean_difference": -0.9, "mean_absolute_difference_as_percent_of_the_mean_size": 0.5, "mean_absolute_difference_in_changes_between_members_as_percent_of_their_mean_size": 3.4}}}, {"quantity": "the barrier on the lowest free path found, in meV per formula unit", "methods_and_checks": ["DFT, from structures that the learned potential PET-MAD proposed. Each semilocal functional has its own relaxations, and any other method is a single point on those of r²SCAN+rVV10. A film is a bulk cell, strained from its own composition's stress-free wurtzite phase. A barrier is its top over the starting state, so it leaves out the larger climb from any lower structure on the way. On a free path the rows of atoms needn't reverse in step, so its barrier depends on the cell's size. The main method is r²SCAN+rVV10. The other methods have only the saddle that is highest in the main one. Barriers have no measured values. The nearest checks against measurements follow, for r²SCAN+rVV10. The steepest slope of a uniform reversal's energy against its polarisation, in stress-free cells, against alloy films' coercive fields: 4.0 times as large on 9 values (mark 50%). This missed our marks. In clamped AlScN it's 6 times. Films switch by nuclei and moving walls. That slope's relative changes, against those of coercive fields: the changes are 39% off; 12 of 14 go the right way. This met our marks."], "members": [{"member": "n = 0 (Al36Sc12N48)", "r²SCAN+rVV10": 76.8, "r²SCAN": 74.4, "PBEsol": 73.4, "LDA": 75.9, "HSE06": 73.9}, {"member": "n = 4 (Al32Sc12B4N48)", "r²SCAN+rVV10": 55.8, "r²SCAN": 56.2, "PBEsol": 50.0, "LDA": 48.7, "HSE06": 54.0}], "agreement": {"margin": 2.0, "all methods": {"on_each_member's_sign": {"agree": 2, "disagree": 0}, "on_each_pair's_order": {"agree": 1, "disagree": 0}}, "r²SCAN against r²SCAN+rVV10": {"on_each_member's_sign": {"agree": 2, "disagree": 0}, "on_each_pair's_order": {"agree": 1, "disagree": 0}, "mean_difference": -1.0, "mean_absolute_difference_as_percent_of_the_mean_size": 2.1, "mean_absolute_difference_in_changes_between_members_as_percent_of_their_mean_size": 13.3}, "PBEsol against r²SCAN+rVV10": {"on_each_member's_sign": {"agree": 2, "disagree": 0}, "on_each_pair's_order": {"agree": 1, "disagree": 0}, "mean_difference": -4.6, "mean_absolute_difference_as_percent_of_the_mean_size": 6.9, "mean_absolute_difference_in_changes_between_members_as_percent_of_their_mean_size": 11.4}, "LDA against r²SCAN+rVV10": {"on_each_member's_sign": {"agree": 2, "disagree": 0}, "on_each_pair's_order": {"agree": 1, "disagree": 0}, "mean_difference": -4.0, "mean_absolute_difference_as_percent_of_the_mean_size": 6.0, "mean_absolute_difference_in_changes_between_members_as_percent_of_their_mean_size": 29.5}, "HSE06 against r²SCAN+rVV10": {"on_each_member's_sign": {"agree": 2, "disagree": 0}, "on_each_pair's_order": {"agree": 1, "disagree": 0}, "mean_difference": -2.35, "mean_absolute_difference_as_percent_of_the_mean_size": 3.5, "mean_absolute_difference_in_changes_between_members_as_percent_of_their_mean_size": 5.2}}}, {"quantity": "the polarisation that reverses by the layered hexagonal structure, in μC/cm²", "methods_and_checks": ["DFT, from structures that the learned potential PET-MAD proposed. Each semilocal functional has its own relaxations, and any other method is a single point on those of r²SCAN+rVV10. A film is a bulk cell, strained from its own composition's stress-free wurtzite phase. The nearest checks against measurements follow, for r²SCAN+rVV10. The polarisation, against the remanent one of AlScN, AlBN, AlYN, AlGdN, GaScN and ZnMgO films: 7% off on 15 values (mark 10%); the changes are 37% off; 6 of 6 go the right way. This met our marks."], "members": [{"member": "n = 0 (Al36Sc12N48)", "r²SCAN+rVV10": 116.9, "r²SCAN": 117.2, "PBEsol": 115.6, "LDA": 116.6}, {"member": "n = 4 (Al32Sc12B4N48)", "r²SCAN+rVV10": 122.2, "r²SCAN": 122.4, "PBEsol": 121.0, "LDA": 122.1}], "agreement": {"margin": 0.3, "all methods": {"on_each_member's_sign": {"agree": 2, "disagree": 0}, "on_each_pair's_order": {"agree": 1, "disagree": 0}}, "r²SCAN against r²SCAN+rVV10": {"on_each_member's_sign": {"agree": 2, "disagree": 0}, "on_each_pair's_order": {"agree": 1, "disagree": 0}, "mean_difference": 0.25, "mean_absolute_difference_as_percent_of_the_mean_size": 0.2, "mean_absolute_difference_in_changes_between_members_as_percent_of_their_mean_size": 1.9}, "PBEsol against r²SCAN+rVV10": {"on_each_member's_sign": {"agree": 2, "disagree": 0}, "on_each_pair's_order": {"agree": 1, "disagree": 0}, "mean_difference": -1.25, "mean_absolute_difference_as_percent_of_the_mean_size": 1.0, "mean_absolute_difference_in_changes_between_members_as_percent_of_their_mean_size": 1.9}, "LDA against r²SCAN+rVV10": {"on_each_member's_sign": {"agree": 2, "disagree": 0}, "on_each_pair's_order": {"agree": 1, "disagree": 0}, "mean_difference": -0.2, "mean_absolute_difference_as_percent_of_the_mean_size": 0.2, "mean_absolute_difference_in_changes_between_members_as_percent_of_their_mean_size": 3.8}}}]}